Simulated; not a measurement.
{"molecule": "PH2(SMe)", "what": "The cross section and rate for the ionisation of (methanethiolato)phosphine by electrons, with its polarisability, in the gas", "formula": "CH5PS", "ligands": {"SMe": "methanethiolato"}, "about": "Each species is calculated as one molecule in vacuum, in its lowest form found. Molecules are chosen to fill series, and some have never been made.", "series": ["The ions of MH2(SMe), in the gas", "The ions of P(SMe)X2, in the gas", "The ions of PH2X, in the gas", "The ions of PH₃₋ₙ(SMe)ₙ, in the gas"], "method": {"structure": "The lowest form found of the neutral, a singlet, from starts that the learned potential OrbMol-v2 proposed. It was relaxed in ωB97X-D3(BJ), in PySCF.", "cross_section": "The binary-encounter-Bethe (BEB) model of Kim and Rudd (Phys. Rev. A 50, 3954), a formula with no fitted constant, on the binding and kinetic energies of Hartree–Fock orbitals from PySCF 2.15.1. Those are in def2-TZVP. The level with the largest share (96%) of the orbital that ωB97X-D3(BJ)'s ion lacks is moved to ωB97M-V's vertical ionisation energy, as is any that lies above that, and the others keep Hartree–Fock's energies, which are often too deep. The rates depend strongly on those levels, so they're rougher than the peak. It's the total over all the ions that a collision gives, but leaves out excitation followed by autoionisation. Orbitals of like energies are listed together. Atoms beyond Ne have that basis uncontracted, and SBKJC core potentials, after Huo and Kim (Chem. Phys. Lett. 319, 576). Ionisation from those cores is left out.", "on_G₀W₀'s_levels": "The same sum, on ωB97X-D3(BJ)'s orbitals in that basis, with their binding energies from PySCF's G₀W₀ (density-fitted, by analytic continuation), and with no level moved. Each estimates a band of the photoelectron spectrum, without spin–orbit coupling, though beyond about 20 eV a real band often breaks up into satellites. Levels that DFT puts deeper than 40 eV only keep DFT's energies, and are marked so. A level's make-up is Löwdin's, in the free atoms' orbitals.", "dipole_and_polarisability": "ωB97M-V without its VV10 term, in PySCF, with all electrons in x2c-TZVPPall and diffuse functions. The polarisability is the electronic part alone, from the dipole in small static fields."}, "checks_against_measurements": ["On 13 measured peak cross sections of main-group molecules (etchants, CO2 and halides of Si, Ga, Ge and Sn), BEB on Hartree–Fock's levels is off by a mean of 1.54 Å² (20.6%), and it misses the limits that were set beforehand (20% in values, 50% in their differences, and 85% of those with the right sign). Its mean signed error is -9.8%, and its largest is 3.71 Å². Its differences between related molecules are 38% off, and 10 of the 11 that are clearly not zero have the right sign. On those 13, BEB on G₀W₀'s levels is off by 22.7%, and misses the limits too. On 7 more (alcohols, oxides of nitrogen and C2H2), which are too few to judge, the two are off by 12.5% and 20.6%, or 16.1% and 19.5% with a rough value for SiMe4.", "The rates, and the cross sections away from the peak, aren't checked.", "On 240 measured photoelectron bands up to 20 eV, of 50 small closed-shell molecules with no metal (matched in order), G₀W₀ is off by a mean of 0.24 eV (1.6%) and at most 1.0 eV, which passes the limit of 3% that was set beforehand. On 58 measured first bands of closed shells, many with heavy atoms, G₀W₀ is off by a mean of 0.15 eV (1.3%) and at most 0.5 eV, which passes the limit of 3% that was set beforehand. Radicals' aren't checked.", "On 16 measured polarisabilities (of hydrides, halides, three metallocenes and OsO4), ωB97M-V is off by a mean of 0.31 Å³ (3.6%), which passes the limit of 6% that was set beforehand, as do its trends. It had no case like this one, so this counts as unchecked."], "vertical_ionisation_energy_eV": {"ωB97M-V": 9.21, "PBE0-D3(BJ)": 9.12, "r²SCAN-D4": 9.08, "B2GP-PLYP-D3(BJ)": 9.18, "CCSD(T)": 9.28}, "Hartree–Fock_orbitals_[binding_eV,kinetic_eV,electrons]": [[9.7, 20.4, 2, "moved to the ionisation energy"], [10.3, 17.1, 2], [11.8, 21.2, 2], [14.5, 18.1, 2], [14.6, 22.2, 2], [16.3, 24.3, 4], [21.3, 15.5, 2], [24.6, 21.5, 2], [28.6, 20.4, 2], [306.4, 435.9, 2]], "BEB_cross_section_Å²": {"10 eV": 0.163, "12 eV": 0.9, "15 eV": 2.3, "20 eV": 4.89, "30 eV": 8.31, "50 eV": 10.7, "70 eV": 10.9, "100 eV": 10.3, "200 eV": 7.74, "500 eV": 4.35, "1000 eV": 2.59}, "its_peak": {"eV": 64, "Å²": 11.0}, "BEB_rate_coefficient_for_Maxwellian_electrons_m³_per_s": {"kT = 2 eV": {"value": 4.4e-16, "with_the_methods'_highest_and_lowest_ionisation_energies": [4.3e-16, 4.6e-16]}, "kT = 3 eV": {"value": 3.2e-15, "with_the_methods'_highest_and_lowest_ionisation_energies": [3.1e-15, 3.3e-15]}, "kT = 5 eV": {"value": 1.8e-14, "with_the_methods'_highest_and_lowest_ionisation_energies": [1.8e-14, 1.9e-14]}, "kT = 10 eV": {"value": 8.6e-14, "with_the_methods'_highest_and_lowest_ionisation_energies": [8.6e-14, 8.7e-14]}}, "on_G₀W₀'s_levels": {"G₀W₀_levels_[binding_eV,kinetic_eV,electrons,make-up]": [[9.4, 20.8, 2, "85% S 3p"], [10.1, 17.7, 2, "69% P 3p"], [11.4, 21.6, 2, "60% S 3p"], [13.8, 18.6, 2, "48% H 1s, 39% P 3p"], [13.9, 22.5, 2, "34% S 3p, 27% C 2p"], [15.3, 24.2, 4, "52% C 2p, 32% H 1s"], [19.2, 16.5, 2, "26% S 3s, 25% H 1s"], [21.8, 22.5, 2, "27% H 1s, 27% P 3s"], [24.7, 19.4, 2, "38% S 3s, 26% C 2s"], [280.4, 435.5, 2, "99% C 1s", "DFT's"]], "BEB_cross_section_Å²": {"10 eV": 0.121, "12 eV": 0.924, "15 eV": 2.45, "20 eV": 5.31, "30 eV": 9.08, "50 eV": 11.6, "70 eV": 11.7, "100 eV": 11.0, "200 eV": 8.24, "500 eV": 4.61, "1000 eV": 2.74}, "its_peak": {"eV": 62, "Å²": 11.8}, "BEB_rate_coefficient_for_Maxwellian_electrons_m³_per_s": {"kT = 2 eV": 4.5e-16, "kT = 3 eV": 3.3e-15, "kT = 5 eV": 2e-14, "kT = 10 eV": 9.3e-14}, "agreement": "Its first level, at 9.38 eV, is 2% above ωB97M-V's vertical ionisation energy. Its peak is 8% above that on Hartree–Fock's levels, and its rate at kT = 3 eV is 5% above theirs."}, "in_ωB97M-V": {"dipole_moment_D": 1.93, "mean_polarisability_Å³": 9.37}, "atoms_in_ωB97X-D3(BJ)_Å": "P 0.000 0.000 0.000; H 0.871 0.629 -0.925; H 0.904 -1.056 0.279; C -0.099 -1.777 -2.484; S -1.257 -0.986 -1.345; H 0.513 -1.028 -2.987; H -0.688 -2.318 -3.226; H 0.541 -2.480 -1.950", "run_times": ["ωB97X-D3(BJ) relaxations of a neutral species, with its vibrations, and its single points in four functionals and with spin–orbit coupling, and its ions at that structure, its Hartree–Fock orbitals and its dipole in small fields, in PySCF (8 atoms): 206 s on 4 vCPUs (AMD EPYC).", "ωB97X-D3(BJ) single points of a neutral and its cation, with the neutral's Hartree–Fock orbitals and G0W0 levels, in PySCF (8 atoms): 29 s on 4 vCPUs (AMD EPYC)."]}